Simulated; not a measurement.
{"formula": "YPd6Sb4", "space_group": "P-6m2", "property": "relaxed structure and formation energy", "method": {"name": "r²SCAN", "program": "dft", "known_error": "On compounds other than oxides and halides in our tests, it missed measured formation enthalpies by 0.06 eV per atom and volumes by 1.6% on average. Its competing phases and elements may have used any of our builds. Put on one zero, their energies agreed within 0.13 meV per atom in nine of ten, but about one magnetic run in fifty ended in another state."}, "notes": ["A learned potential took the relaxation's first steps, and DFT finished it. No distortion of lower symmetry was looked for, except any that an order of spins or orbitals brings, so the crystal may be unstable against one.", "The values with spin–orbit coupling rest on a further run, with no atom moved. All the others leave it out.", "The hull is built from a list of measured and predicted phases of these elements, in the same method. Most of those were relaxed by a learned potential and then loosely by DFT, which in a few left the potential's cell as it was.", "In our tests the cohesive energies of 22 transition metals missed by 0.4 eV per atom on average, and a compound carries its elements' errors in proportion.", "The states at the Fermi level are averaged over about 0.1 eV.", "A label such as Pd1 counts that element's sites, in the structure's order.", "The formation energy is relative to hcp Y (ferromagnetic in r²SCAN, unlike the real metal; the moments lower that metal by about 40 meV per Y atom), fcc Pd (ferromagnetic in r²SCAN, unlike the real metal; the moments lower that metal by about 10 meV per Pd atom) and rhombohedral Sb.", "Our list of phases has no other structure of this formula, so none was compared."], "structure": {"cell": {"a": 7.712, "c": 4.156}, "sites": [["Y", "1a", 0, 0, 0], ["Pd", "3j", 0.5386, 0.4614, 0], ["Pd", "3k", 0.2009, 0.7991, 0.5], ["Sb", "1c", "1/3", "2/3", 0], ["Sb", "3k", 0.8131, 0.1869, 0.5]], "relaxed_in": "r²SCAN", "before_relaxation": {"source": "a calculated one from the Alexandria database", "space_group": "P-6m2", "cell": {"a": 7.757, "c": 4.186}, "sites": [["Y", "1a", 0, 0, 0], ["Pd", "3j", 0.538, 0.462, 0], ["Pd", "3k", 0.2009, 0.7991, 0.5], ["Sb", "1c", "1/3", "2/3", 0], ["Sb", "3k", 0.8127, 0.1873, 0.5]]}}, "values": {"formation_energy_eV_per_atom": -0.578, "energy_above_hull_meV_per_atom": 83, "cohesive_energy_eV_per_atom": 4.11, "band_gap_eV": 0.0, "states_at_fermi_level_per_eV_per_atom": 0.36, "unenhanced_sommerfeld_coefficient_mJ_per_K2_per_mol_of_atoms": 0.84, "density_g_per_cm3": 9.42, "volume_Å3_per_atom": 19.46, "magnetic_order": "none", "formation_energy_with_spin_orbit_eV_per_atom": -0.571, "band_gap_with_spin_orbit_eV": 0.0, "states_at_fermi_level_with_spin_orbit_per_eV_per_atom": 0.36, "dimensions_of_bonding": 3, "is_polar": false, "nearest_neighbours_Å": {"Pd–Sb": 2.6, "Y–Sb": 3.25}, "neighbours": {"Y": "6 Sb at 3.25 Å and 6 Pd at 3.39 Å", "Pd1": "5 Sb (1 at 2.74 and 4 at 2.78 Å) and 6 Pd (2 at 2.96 and 4 at 3.18 Å)", "Pd2": "4 Sb (2 at 2.60 and 2 at 2.73 Å), 6 Pd (2 at 3.06 and 4 at 3.18 Å) and 2 Y at 3.39 Å", "Sb1": "9 Pd (6 at 2.73 and 3 at 2.74 Å) [tricapped trigonal prism]", "Sb2": "6 Pd (2 at 2.60 and 4 at 2.78 Å) and 2 Y at 3.25 Å"}, "shortest_distances_of_other_pairs_Å": {"Sb–Sb": 3.39}, "lowest_mixture_of_other_formulas": [{"formula": "Pd2Sb", "space_group": "Cmc2_1", "share_of_atoms": 0.545, "formation_energy_eV_per_atom": -0.446, "structure_is_from": "the Materials Project"}, {"formula": "YPdSb", "space_group": "F-43m", "share_of_atoms": 0.273, "formation_energy_eV_per_atom": -1.244, "structure_is_from": "the Materials Project"}, {"formula": "PdSb", "space_group": "P6_3/mmc", "share_of_atoms": 0.182, "formation_energy_eV_per_atom": -0.429, "structure_is_from": "the Materials Project"}], "energy_above_that_mixture_meV_per_atom": 83}, "notes_on_the_results": {"notes": ["No lower state came from starting with parallel spins."]}, "run_times": {"relaxation_and_ground_state": ["The learned potential PET-MAD, first guess at the structure, which DFT may not use (11 atoms): 10 s on 4 vCPUs (AMD EPYC).", "r²SCAN single point, 5 runs (11 atoms): from 17 s (225 k-points, light settings) to 42 s (588 k-points) on 4 vCPUs (Intel Xeon), summing to 2.5 min.", "r²SCAN relaxation (11 atoms, 225 k-points, 5 steps): 11 s on 16 vCPUs (Intel Xeon).", "r²SCAN single point with band energies (11 atoms, 250 k-points, bands at 120 k-points): 22 s on 16 vCPUs (Intel Xeon).", "r²SCAN single point with density of states (11 atoms, 112 k-points, 896-point k-mesh for the density of states): 32 s on 4 vCPUs (Intel Xeon).", "r²SCAN+SOC single point with density of states (11 atoms, 112 k-points, 896-point k-mesh for the density of states): 50 s on 16 vCPUs (Intel Xeon).", "Together these used 35 vCPU-minutes."]}}